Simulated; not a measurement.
{"material": "amorphous SiO₂/largely crystalline HfO₂ with an oxide layer of 50% La and 50% Sr", "family": "dipole layers between amorphous silica and largely crystalline hafnia", "design": {"dopant": "La", "codopant": "Sr", "share": 50}, "added_cations_1e14_per_cm2": {"La": 3.63, "Sr": 3.63}, "method": "Learned potentials made this structure. NEP89 quenched the two films, and PET-MAD relaxed them, and then, with every mass set to 25 u, melted the middle of the stack at 5000 K, held it at 3200 K for 4.5 ps, cooled it to 1400 K in 9 ps and then to 100 K, and relaxed it. r²SCAN at 500 eV (PAW, Γ point, dipole correction) then relaxed it for up to 12 steps, towards 0.12 eV/Å. Atoms tagged 0 stayed where the potentials put them, and those tagged 2 moved as one body. The undoped stacks' and crystalline oxides' values were calculated beforehand in the DFT code, with the same PAW files. A threshold shift is the vacuum step of a blank, which is the same stack with a layer of HfO₂, less this stack's.", "check_against_measurements": "This method missed its check: for six elements, differences between mean shifts were 0.32 V off, where 0.25 was allowed and predicting no change gives 0.44. That supports a large change's direction, and not its size. The other quantities are unchecked. Measured with Sr alone, in other stacks: the most negative of five caps of unknown dose (Kirsch et al., Applied Physics Letters, 2008), whose shifts were 0.25 to 0.6 V in size (Sivasubramani et al., VLSI Symposium 2007).", "limits": "There is no silicon channel, gate metal or fixed charge, and the layer was put at the interface by hand. The potentials have no explicit long-range electrostatics. PET-MAD's energies favour large dipoles more than r²SCAN's do, so it probably exaggerates differences between layers. The slab's free faces can set its gap. The melt's height is fixed by an assumed volume for each oxide, which the added thickness mostly repeats.", "note": "This is one small glass. Its step scatters from glass to glass by 0.6 to 1.2 V, depending on the layer, so only the mean of many is a prediction. A state's shares are as the DFT code divides it among the atoms, and another division would give other shares.", "zero_of_the_shifts": "The blank only adds HfO₂ to HfO₂, which should shift nothing, yet its vacuum step lies 0.26 ± 0.05 V from that of the stack with no layer, for an unknown cause. So the zero of these shifts is unsure by about that much, and those from the blank were mostly more negative than the measured ones.", "threshold_shift_of_all_cells_V": {"mean": -0.976, "standard_error": 0.083, "cells": 127, "mean_from_the_stack_with_no_layer": -0.716}, "r2SCAN": {"vacuum_step_hafnia_less_silica_eV": 0.062, "slab_gap_eV": 3.795, "highest_filled_state_shares": {"O": 0.96, "Si": 0.0, "Hf": 0.04, "Sr": 0.0, "La": 0.0}, "lowest_empty_state_shares": {"O": 0.64, "Si": 0.13, "Hf": 0.09, "Sr": 0.08, "La": 0.07}, "threshold_shift_V": -0.947, "largest_force_left_eV_per_angstrom": 0.675, "dopants": {"La": {"effective_coordination_number": 5.61, "oxygen_bond_angstrom": 2.41, "share_of_its_oxygens_on_Si": 0.24, "share_of_its_oxygens_on_Hf": 0.9}, "Sr": {"effective_coordination_number": 4.64, "oxygen_bond_angstrom": 2.515, "share_of_its_oxygens_on_Si": 0.53, "share_of_its_oxygens_on_Hf": 0.53}}, "Si_O_Si_bridges": 42, "oxygens_on_one_Si": 12, "O_O_bonds": 0}, "structure_from_the_learned_potentials": {"cell_angstrom": [10.5, 10.5, 29.0], "elements": "O Si O O O O Si O O O Si O O Si O O Si Si Si O O Si O O O Si Si O Si O O O Si O O Si Si O O Si O Si O Si O O O O Si Si O O Si O O Si O O Si O O O O O O O Si O O O Si O O O Hf O O O O O Hf O O Hf O O Hf O O O Hf O O O Hf O O O Hf O Hf O O O O O O O O O O O Hf O O Hf Hf Hf O O Hf O O Hf Hf Hf Hf Hf Hf Hf O O O Hf Hf Hf O O O O O O Hf O O O Sr La O La O Sr O O Sr La O Sr O O O La", "tags": "010010001011001101110100101100110100100110001000000100100001011101101111112212221112112212212112212111222112122222112122222121222111111121111212111111111111111111", "positions_angstrom": [[7.891, 5.193, 6.241], [9.155, 3.127, 9.661], [6.822, 0.282, 7.97], [1.609, 0.13, 7.921], [2.133, 1.001, 10.066], [0.536, 1.276, 5.799], [8.693, 3.921, 6.905], [8.406, 7.182, 7.942], [2.658, 6.452, 12.129], [0.491, 7.145, 7.834], [10.124, 5.24, 11.334], [7.998, 1.99, 9.672], [2.058, 3.404, 5.291], [9.74, 7.282, 8.88], [1.103, 4.497, 11.242], [7.0, 9.266, 10.03], [4.563, 2.6, 8.179], [2.608, 5.002, 11.336], [2.605, 2.93, 13.628], [5.851, 5.291, 11.926], [5.439, 8.671, 7.674], [7.56, 2.19, 14.95], [3.94, 5.146, 5.152], [1.858, 6.798, 5.561], [3.267, 5.164, 9.87], [4.308, 0.776, 5.85], [5.98, 6.695, 11.137], [9.503, 8.597, 9.825], [6.03, 9.64, 8.824], [7.02, 7.79, 5.768], [2.658, 9.125, 12.233], [4.701, 10.31, 9.593], [7.302, 1.797, 8.236], [10.024, 6.142, 9.984], [4.41, 7.724, 5.406], [0.564, 7.515, 6.238], [8.237, 8.662, 10.926], [9.622, 7.086, 5.61], [4.414, 2.258, 5.102], [3.808, 0.997, 10.298], [6.952, 2.588, 13.477], [1.221, 1.483, 8.723], [6.127, 2.892, 8.277], [3.434, 6.524, 5.888], [4.14, 2.491, 14.138], [3.928, 3.719, 7.225], [5.436, 10.142, 5.493], [4.317, 1.161, 7.442], [8.194, 6.815, 6.361], [3.628, 3.622, 5.636], [8.135, 2.38, 6.952], [3.318, 3.942, 12.389], [0.884, 2.815, 6.22], [3.536, 6.479, 7.498], [10.394, 2.018, 9.489], [1.424, 10.497, 6.299], [8.848, 4.271, 8.465], [2.868, 0.084, 5.563], [5.616, 8.594, 6.057], [9.179, 3.917, 11.044], [0.703, 9.109, 5.98], [7.518, 7.202, 11.255], [4.251, 1.154, 11.796], [3.12, 7.738, 9.876], [10.112, 3.799, 6.131], [4.019, 2.488, 9.654], [3.856, 6.491, 9.091], [1.507, 2.741, 7.736], [5.43, 6.544, 9.579], [8.8, 9.421, 12.204], [3.296, 7.866, 11.507], [4.924, 7.795, 11.825], [6.447, 5.478, 20.254], [9.217, 6.576, 15.967], [9.978, 0.583, 22.369], [8.23, 9.967, 22.082], [9.875, 9.526, 17.402], [6.478, 9.645, 23.894], [8.229, 7.243, 21.89], [8.226, 1.993, 21.882], [7.586, 5.414, 16.2], [2.87, 5.642, 20.187], [5.787, 4.718, 14.995], [4.727, 8.497, 23.471], [8.876, 7.669, 18.82], [3.962, 5.055, 17.784], [1.227, 8.499, 23.474], [1.226, 4.72, 22.084], [5.684, 2.919, 18.145], [4.727, 9.968, 22.079], [8.227, 3.244, 23.468], [6.15, 0.734, 20.026], [8.228, 4.718, 22.082], [7.148, 9.691, 17.279], [6.918, 6.971, 19.018], [2.979, 1.952, 23.838], [2.982, 7.203, 23.847], [9.914, 5.23, 20.298], [6.478, 5.832, 22.373], [3.636, 10.114, 15.57], [10.371, 7.506, 17.481], [0.881, 8.285, 15.717], [4.725, 4.72, 22.083], [6.474, 7.204, 23.842], [6.476, 1.952, 23.836], [3.062, 0.254, 20.232], [8.707, 1.069, 14.908], [4.724, 7.244, 21.887], [8.285, 1.354, 18.333], [4.725, 1.994, 21.882], [9.974, 1.951, 23.841], [1.227, 9.969, 22.081], [2.977, 0.583, 22.367], [1.224, 7.246, 21.892], [7.876, 5.13, 18.068], [6.378, 1.069, 17.849], [8.229, 8.496, 23.473], [2.165, 9.426, 16.724], [2.976, 9.645, 23.894], [1.224, 1.996, 21.884], [4.726, 3.244, 23.468], [9.979, 9.643, 23.898], [9.975, 7.201, 23.85], [8.653, 9.822, 18.95], [9.977, 5.834, 22.376], [1.386, 1.242, 19.527], [1.226, 3.246, 23.47], [6.479, 0.581, 22.366], [2.976, 5.834, 22.375], [5.38, 8.763, 16.535], [1.12, 5.797, 17.97], [2.475, 2.98, 19.501], [6.888, 8.84, 19.841], [5.496, 3.862, 13.25], [3.133, 6.756, 18.374], [1.121, 4.596, 19.592], [6.476, 4.392, 23.896], [6.07, 8.988, 14.738], [0.04, 2.934, 18.954], [10.094, 0.31, 20.115], [2.105, 3.909, 14.827], [9.977, 4.392, 23.898], [4.899, 9.634, 19.886], [2.975, 4.392, 23.898], [4.709, 10.252, 17.961], [9.95, 5.944, 12.723], [8.489, 9.193, 14.888], [4.53, 10.317, 13.543], [3.56, 7.777, 16.64], [4.162, 3.364, 16.381], [1.621, 0.74, 17.611], [10.164, 1.958, 16.628], [6.428, 6.996, 16.969], [4.791, 7.727, 19.044], [0.604, 0.107, 11.889], [4.569, 3.765, 19.912], [8.237, 3.522, 15.678], [0.983, 6.14, 14.432], [1.668, 1.721, 13.257], [1.683, 8.284, 18.363], [6.271, 1.678, 15.857], [8.366, 3.544, 19.766]]}, "structure_after_r2SCAN": {"cell_angstrom": [10.5, 10.5, 29.0], "elements": "O Si O O O O Si O O O Si O O Si O O Si Si Si O O Si O O O Si Si O Si O O O Si O O Si Si O O Si O Si O Si O O O O Si Si O O Si O O Si O O Si O O O O O O O Si O O O Si O O O Hf O O O O O Hf O O Hf O O Hf O O O Hf O O O Hf O O O Hf O Hf O O O O O O O O O O O Hf O O Hf Hf Hf O O Hf O O Hf Hf Hf Hf Hf Hf Hf O O O Hf Hf Hf O O O O O O Hf O O O Sr La O La O Sr O O Sr La O Sr O O O La", "tags": "010010001011001101110100101100110100100110001000000100100001011101101111112212221112112212212112212111222112122222112122222121222111111121111212111111111111111111", "positions_angstrom": [[7.891, 5.193, 6.241], [9.149, 3.135, 9.675], [6.822, 0.282, 7.97], [1.609, 0.13, 7.921], [2.146, 0.976, 10.07], [0.536, 1.276, 5.799], [8.693, 3.921, 6.905], [8.406, 7.182, 7.942], [2.642, 6.366, 12.091], [0.491, 7.145, 7.834], [10.063, 5.267, 11.343], [7.992, 1.995, 9.67], [2.058, 3.404, 5.291], [9.74, 7.282, 8.88], [1.01, 4.487, 11.232], [6.954, 9.168, 10.02], [4.563, 2.6, 8.179], [2.53, 4.935, 11.277], [2.406, 2.787, 13.437], [5.884, 4.881, 11.64], [5.439, 8.671, 7.674], [7.148, 1.572, 14.786], [3.94, 5.146, 5.152], [1.858, 6.798, 5.561], [3.168, 5.099, 9.803], [4.308, 0.776, 5.85], [6.003, 6.357, 11.0], [9.475, 8.592, 9.809], [6.03, 9.64, 8.824], [7.02, 7.79, 5.768], [2.849, 9.056, 12.153], [4.711, 10.322, 9.595], [7.302, 1.797, 8.236], [10.027, 6.146, 9.972], [4.41, 7.724, 5.406], [0.564, 7.515, 6.238], [8.166, 8.486, 10.874], [9.622, 7.086, 5.61], [4.414, 2.258, 5.102], [3.821, 1.007, 10.309], [6.613, 1.889, 13.274], [1.221, 1.483, 8.723], [6.127, 2.892, 8.277], [3.434, 6.524, 5.888], [3.858, 2.227, 14.006], [3.928, 3.719, 7.225], [5.436, 10.142, 5.493], [4.317, 1.161, 7.442], [8.194, 6.815, 6.361], [3.628, 3.622, 5.636], [8.135, 2.38, 6.952], [3.219, 3.757, 12.202], [0.884, 2.815, 6.22], [3.536, 6.479, 7.498], [10.39, 2.03, 9.472], [1.424, 10.497, 6.299], [8.848, 4.271, 8.465], [2.868, 0.084, 5.563], [5.616, 8.594, 6.057], [9.107, 3.95, 11.043], [0.703, 9.109, 5.98], [7.517, 6.968, 11.072], [4.445, 1.276, 11.745], [3.194, 7.666, 9.859], [10.112, 3.799, 6.131], [3.981, 2.496, 9.632], [3.851, 6.398, 9.067], [1.507, 2.741, 7.736], [5.438, 6.321, 9.444], [8.692, 9.172, 12.196], [3.398, 7.724, 11.488], [4.995, 7.444, 11.755], [5.792, 4.791, 20.001], [8.806, 6.192, 15.821], [9.272, -0.097, 22.161], [7.525, 9.286, 21.874], [9.083, 9.091, 17.384], [5.773, 8.964, 23.686], [7.524, 6.563, 21.682], [7.52, 1.313, 21.675], [7.309, 4.886, 15.923], [2.168, 5.049, 19.997], [5.719, 4.296, 14.464], [4.022, 7.817, 23.263], [8.226, 7.107, 18.669], [3.166, 4.37, 17.673], [0.521, 7.819, 23.267], [0.521, 4.04, 21.877], [5.048, 2.301, 17.936], [4.022, 9.287, 21.872], [7.521, 2.564, 23.261], [5.449, -0.034, 19.776], [7.523, 4.038, 21.874], [6.352, 8.971, 17.285], [6.29, 6.284, 18.782], [2.273, 1.272, 23.63], [2.277, 6.523, 23.639], [9.21, 4.612, 20.099], [5.772, 5.152, 22.166], [3.289, 9.454, 15.3], [9.809, 7.189, 17.393], [0.333, 8.142, 15.665], [4.02, 4.039, 21.875], [5.769, 6.524, 23.634], [5.771, 1.272, 23.628], [2.369, -0.406, 20.051], [8.212, 0.38, 14.765], [4.018, 6.564, 21.679], [7.453, 0.712, 18.218], [4.02, 1.313, 21.674], [9.268, 1.27, 23.633], [0.521, 9.288, 21.874], [2.272, -0.097, 22.16], [0.519, 6.566, 21.684], [7.316, 4.523, 17.807], [5.591, 0.404, 17.644], [7.523, 7.816, 23.265], [1.853, 9.007, 16.665], [2.271, 8.965, 23.687], [0.518, 1.315, 21.677], [4.02, 2.564, 23.26], [9.274, 8.963, 23.69], [9.269, 6.521, 23.643], [7.819, 9.209, 18.957], [9.271, 5.154, 22.168], [0.72, 0.632, 19.447], [0.52, 2.566, 23.263], [5.774, -0.099, 22.159], [2.271, 5.154, 22.167], [4.827, 8.02, 16.262], [0.436, 5.344, 17.833], [1.722, 2.376, 19.506], [6.151, 8.07, 19.796], [5.331, 3.298, 12.771], [2.436, 6.131, 18.193], [0.402, 4.005, 19.388], [5.771, 3.712, 23.688], [5.732, 8.437, 14.584], [-0.66, 2.33, 18.767], [9.374, -0.286, 19.961], [2.003, 3.847, 14.578], [9.271, 3.711, 23.69], [4.207, 8.859, 19.71], [2.27, 3.712, 23.69], [3.889, 9.482, 17.77], [9.925, 6.029, 12.705], [8.226, 8.497, 14.59], [4.55, 10.222, 13.598], [2.933, 7.046, 16.351], [4.118, 3.36, 16.042], [1.078, 0.184, 17.507], [9.402, 0.992, 16.724], [5.838, 6.221, 16.651], [4.191, 6.995, 18.754], [0.569, -0.19, 11.843], [3.825, 3.095, 19.694], [7.796, 2.885, 15.541], [1.006, 6.057, 14.475], [1.443, 1.642, 12.977], [1.175, 7.819, 18.22], [5.792, 1.059, 15.631], [7.651, 2.912, 19.543]]}, "run_times": ["melt and quench of 2 cells with the learned potential PET-MAD, 64 runs (162 atoms): 2,197 to 5,242 s each on 4 vCPUs (AMD EPYC, Intel Xeon).", "r²SCAN relaxation, 128 runs (162 atoms): 117 to 1,333 s each on 16 vCPUs (AMD EPYC, Intel Xeon).", "HSE06 single point, 4 runs (162 atoms): 443 to 691 s each on 16 vCPUs (AMD EPYC)."]}